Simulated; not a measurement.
{"formula": "Sr3MgPtO6", "space_group": "R-3c", "property": "point defect", "of": {"defect": "Pt vacancy"}, "method": {"name": "HSE06 supercell at one k-point, with the atoms held where r²SCAN left them after a search in PBEsol, and corrected for its size", "program": "VASP 6.6.1, with our DFT code for the band gap and the permittivities, and pydefect 0.10.1 for the correction", "known_error": "This sort of defect wasn't checked systematically, but donors' levels deeper than 0.1 eV were 0.3 eV from measured ones on average, and anion vacancies' 0.5 eV; it binds localised holes less deeply than our study in r²SCAN, by up to 2 eV in the widest gaps."}, "notes": ["Charges from +2 to −4 were calculated, in a supercell of 66 atoms whose images lie 9.6 Å apart. There, at one mean-value k-point, away from Γ, VASP relaxed 36 defect structures with PBEsol, and then, with r²SCAN, the best at each charge that the defect held. A relaxation stops, often at its first step in the second functional, once it is predicted to gain under 4 meV more in the first or 8 meV in the second, and that gain is counted. One that runs out of steps may have up to 50 meV left. The size correction (after Kumagai and Oba) uses a static permittivity of 11.6 to 11.9 by axis.", "At a charge of −2 or above, the vacancy's holes can bond the anions around it in many ways. So further starting structures brought those anions together, or moved one towards the empty site. The most promising new structures, if any, were also relaxed in r²SCAN, and count where it finds them clearly lower. A still lower one isn't ruled out.", "Only the nearest neighbours are listed, so longer bonds may be left out.", "In such a compound of Pt, HSE06's gap may be too wide as well as too narrow, and the levels' depths err with it.", "The remaining notes are on the crystal's structure and ground state.", "In our tests on compounds of Rh, Ir, Pd, Pt or Au with oxygen or a halogen, the gap in r²SCAN was typically 30 to 50% narrower than HSE06's, which may itself be too wide."], "caution": "Some of these results are doubtful; see the notes after them.", "values": {"host_band_gap_eV": 4.49, "stable_charges": null, "transition_levels": [{"charges": "+2/0", "above_valence_band_eV": null, "below_conduction_band_eV": null}, {"charges": "0/-2", "above_valence_band_eV": 1.23, "below_conduction_band_eV": 3.26}, {"charges": "-2/-4", "above_valence_band_eV": 1.65, "below_conduction_band_eV": 2.84}]}, "structure": {"cell": {"a": 9.637, "c": 11.114}, "sites": [["Sr", "18e", 0.3655, 0, 0.25], ["Mg", "6a", 0, 0, 0.25], ["Pt", "6b", 0, 0, 0], ["O", "36f", 0.0211, 0.1724, 0.3841]], "relaxed_in": "r²SCAN", "starting_structure": "a measured one from the Crystallography Open Database"}, "ground_state": {"method": "r²SCAN", "program": "our DFT code", "energy_above_hull_meV_per_atom": 0, "magnetic_order": "none"}, "notes_on_the_results": {"notes": ["VASP then ran HSE06 on six of the defect's structures and on the perfect cell, with the atoms held. Those are the states that were stable in r²SCAN or might become so, and the hybrid hasn't tested any other charge. The valence-band top is the perfect cell's highest level, moved by r²SCAN's step from its k-point to the true top, and the gap of 4.5 eV is HSE06's by our DFT code. These values leave out spin–orbit coupling, which narrows the ground state's gap by 0.07 eV.", "As the Fermi level rises through the gap, the defect's charge seems to go from +2 to 0, then −2, then −4. (+2/0) isn't settled: at a charge of +1, its electron might trap itself in so polar a crystal, and no distortion that would trap it was calculated. Whatever that state's energy, the charges +2 and 0 cross 0.36 eV above the valence-band top and 4.13 eV below the conduction-band bottom. The charge of 0 may not be stable at all, since the state at a charge of +1 may lie lower. (0/−2) lies 1.23 eV above the valence-band top and 3.26 eV below the conduction-band bottom. It takes more than one electron at once (negative U), and there the charge −1 lies 0.58 eV higher. (−2/−4) lies 1.65 eV above the valence-band top and 2.84 eV below the conduction-band bottom. It takes more than one electron at once, but there the charge −3 lies 0.06 eV higher, so near that a negative U isn't shown.", "Counting from the valence-band top, the study from r²SCAN's energies, in the same gap, has (+2/0) unsettled at 0.25 eV; (0/−2) at 1.20 eV; (−2/−3) unsettled at 1.27 eV; (−3/−4) at 1.85 eV. That study's energy at a charge of −3 isn't plain r²SCAN's, whose self-interaction tends to spread a carrier. The trapped hole's energy is taken from its orbital, as calculated in the same structure without that carrier.", "At a charge of −4, its 6 nearest O (at first 2.03 Å away) move about 0.2 Å outwards. At a charge of −2, its 6 nearest O (at first 2.03 Å away) move by up to 0.3 Å outwards and 0.1 Å inwards, and two O have formed a bond of 1.56 Å. At a charge of 0, one O atom nearby moves 1.8 Å, into the empty site, and then has 2 O at 1.50 Å. At a charge of +2, one O atom nearby moves 1.5 Å towards the site, and then has 2 O at 1.50 Å, and 5 atoms have between them formed 3 O–O bonds of 1.50 to 1.55 Å.", "At a charge of 0, HSE06 leaves a force of 1.6 eV/Å, net of any in the perfect cell, on an atom, so that state might gain up to some tenths of an eV by relaxing. With self-interaction taken out, the study in r²SCAN traps a hole 1.85 eV from the valence-band top, at a charge of −3. Methods can differ by half an eV or more on such a carrier, even on one structure.", "The study in r²SCAN has these doubts, which the hybrid hasn't tested. With the Fermi level at the conduction-band bottom, Mg on Pt's site and a distant vacancy of Mg together cost 2.1 eV less, so there this vacancy may turn into such a pair."]}, "run_times": {"this_property": ["Our DFT code, r²SCAN single point (22 atoms, 32 k-points): 12 s on 4 vCPUs (AMD EPYC).", "Our DFT code, HSE06 single point with band energies (22 atoms, 3×3×3 k-mesh, bands at 3 k-points): 65 s on 16 vCPUs (AMD EPYC).", "Our DFT code, r²SCAN single point with band energies (22 atoms, 80 k-points, bands at 4 k-points): 21 s on 4 vCPUs (AMD EPYC).", "Our DFT code, r²SCAN DFPT Γ-point phonons, permittivity and Born charges with their ground state (22 atoms, 32 k-points, further k-points of its own for the field's response): 38 s on 16 vCPUs (AMD EPYC).", "pydefect, finite-size charge corrections, 42 runs: 2 to 5 s each on 4 vCPUs (AMD EPYC), summing to 98 s.", "Its runs, timed or not, include those on the perfect crystal, and the semilocal search for the defect's structures."]}}